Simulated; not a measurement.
{"formula": "MgZr2Au3", "space_group": "P4/mmm", "property": "Mössbauer parameters", "of": {"nucleus": "197Au"}, "method": {"name": "r²SCAN", "program": "dft", "known_error": "Those of linear gold(I) were 11 to 38% too small, and those of square-planar gold(III) up to 1.9 mm/s off, most of all where the measured one is near zero. These runs use the DFT code's usual PAW data, as the ground state did."}, "notes": ["The hyperfine field rests on the calculated magnetic order, leaves out its orbital and dipolar parts, which can be as large, and isn't given as a value. It has hardly been tested at this nucleus, and may be several times off.", "Spin–orbit coupling is left out, which can move the gradients at and beside Au. In our tests it moved some heavy elements' by next to nothing, and Bi's in Bi₂Se₃ by over half.", "The gradients are those of the magnetic state, whose order, uneven filling of the orbitals or slight distortion can give a site a gradient or an asymmetry that the structure's symmetry forbids.", "The line was fitted to shifts from −1.47 to +2.45 mm/s, so one outside that range may be further off."], "caution": "Some of these results are doubtful; see the notes after them.", "values": {"sites": {"Au1": {"isomer_shift_mm_per_s": null, "quadrupole_splitting_mm_per_s": -2.52, "Vzz_1e21_V_per_m2": -23.7, "asymmetry": 0, "Vzz_axis": "along c", "contact_hyperfine_field_T": null}, "Au2": {"isomer_shift_mm_per_s": null, "quadrupole_splitting_mm_per_s": -0.61, "Vzz_1e21_V_per_m2": -5.79, "asymmetry": 0, "Vzz_axis": "along c", "contact_hyperfine_field_T": null}}}, "structure": {"cell": {"a": 3.175, "c": 11.313}, "sites": [["Mg", "1a", 0, 0, 0], ["Zr", "2g", 0, 0, 0.3251], ["Au", "1d", 0.5, 0.5, 0.5], ["Au", "2h", 0.5, 0.5, 0.1539]], "relaxed_in": "r²SCAN", "starting_structure": "a calculated one from the Alexandria database"}, "ground_state": {"method": "r²SCAN", "program": "dft", "energy_above_hull_meV_per_atom": 59, "magnetic_order": "antiferromagnetic"}, "notes_on_the_results": {"notes": ["The parameters are for atoms at rest. Velocities are for the γ ray of 77.3 keV. The splitting has the sign of eQVzz, for the ground level's tabulated quadrupole moment Q of +547 mb (Stone, IAEA, INDC(NDS)-0833, 2021). A site's number counts its element's sites in the structure's order.", "At Au1 the isomer shift comes out as +4.94 mm/s.", "At Au1 the calculation gives a contact hyperfine field of zero.", "At Au2 the isomer shift comes out as +4.75 mm/s.", "At Au2, a coarser mesh of k-points changes the quadrupole splitting by 0.04 mm/s.", "At Au2 the calculation gives a contact hyperfine field of size 21.4 T.", "By Löwdin's projections in the DFT code, Au1's d orbitals hold 9.55 electrons, and dxy + dx²−y² − (dxz + dyz)/2 − dz² is +0.05, with z along the axis of Vzz; Au2's d orbitals hold 9.69 electrons, and dxy + dx²−y² − (dxz + dyz)/2 − dz² is +0.02, with z along the axis of Vzz. These counts move charge from anions to cations, so they compare only between sites with like neighbours, and to about 0.03 electron. A positive imbalance makes Vzz more positive, but uneven p orbitals, which aren't counted, often outweigh it.", "The isomer shift is against a source in Pt, from the density at the nucleus by a straight line that is fitted to the measured shifts of 12 sites. It misses those by nearly a fifth of their range, so the shift isn't given as a value.", "The remaining notes are on the crystal's structure and ground state.", "DFT often gives a metal weak moments that the real one lacks, so this one's may not be real."]}, "run_times": {"this_property": ["r²SCAN single point with electric field gradients, 3 runs (12 atoms, 784 k-points, spin-polarised): 3.1 to 7.3 min each on 4 vCPUs (Intel Xeon), summing to 17 min.", "r²SCAN search for the lowest filling of the orbitals with electric field gradients (12 atoms, 784 k-points, spin-polarised): 13 min on 4 vCPUs (Intel Xeon).", "r²SCAN single point with electric field gradients on a coarser k-mesh as a check (12 atoms, 484 k-points, spin-polarised): 2.9 min on 4 vCPUs (Intel Xeon).", "r²SCAN single point (12 atoms, 484 k-points, spin-polarised): 32 s on 16 vCPUs (AMD EPYC).", "Together these used 2.3 vCPU-hours."]}}